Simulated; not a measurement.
{"formula": "Sc6ZnIn5", "space_group": "Cmmm", "property": "plasma frequency and Fermi velocity", "method": {"name": "r²SCAN", "program": "The DFT code and BoltzTraP2 26.3.1", "known_error": "In our tests on 28 metals, its plasma frequencies missed the measured ones by 13% in the median and were mostly too high, most of all in the magnets Fe and FeSn, at 1.7 and 2.6 times the measured."}, "notes": ["BoltzTraP2 interpolated the bands from 6731 irreducible k-points. The sums over the Fermi surface are at 300 K, without spin–orbit coupling. The plasma frequency is Drude's, unscreened. All electrons are taken to have one mean free path λ, which isn't calculated. Correlations that make electrons heavier are left out.", "These are the figures of the magnetic order that is given, and can change much with that order.", "The remaining notes are on the crystal's structure and ground state.", "r²SCAN can give a metal moments that are too large, or that the real one lacks, and can choose the wrong order."], "structure": {"cell": {"a": 4.519, "b": 13.579, "c": 8.47}, "sites": [["Sc", "4k", 0, 0, 0.2421], ["Sc", "8n", 0, 0.3353, 0.2451], ["Zn", "2b", 0.5, 0, 0], ["In", "2c", 0.5, 0, 0.5], ["In", "4i", 0, 0.1638, 0], ["In", "4j", 0, 0.1668, 0.5]], "relaxed_in": "r²SCAN", "starting_structure": "a calculated one from the Alexandria database"}, "values": {"plasma_frequency_eV": 3.24, "rms_fermi_velocity_1e5_m_per_s": 4.16, "resistivity_times_mean_free_path_1e-16_ohm_m2": 22.6, "lowest_plasma_frequency_eV": 2.4, "highest_plasma_frequency_eV": 3.65, "resistivity_times_mean_free_path_along_best_axis_1e-16_ohm_m2": 19.2, "resistivity_times_mean_free_path_along_worst_axis_1e-16_ohm_m2": 31.0}, "ground_state": {"method": "r²SCAN", "program": "dft", "energy_above_hull_meV_per_atom": 18, "magnetic_order": "antiferromagnetic"}, "notes_on_the_results": {"notes": ["The plasma frequency is 3.65 eV along a, 3.53 along b and 2.40 along c, with a root mean square of 3.24. On their own k-mesh, these sums have 0.50 states per eV and atom at the Fermi level.", "The resistivity times λ is 19.2 × 10⁻¹⁶ Ω m² along a, 20.6 along b and 31.0 along c, with a harmonic mean of 22.6."]}, "run_times": {"this_property": ["r²SCAN single point with band energies, 19 runs (12 atoms, 400 k-points, spin-polarised): from 33 s (bands at 60 k-points) to 2.4 min (bands at 961 k-points) on 16 vCPUs, summing to 34 min.", "BoltzTraP2, band interpolation and Boltzmann transport, 5 runs (12 atoms, 18 bands): from 5 s (60 irreducible k-points) to 33 s (2,418 irreducible k-points) on 4 vCPUs (AMD EPYC), summing to 59 s.", "BoltzTraP2, band interpolation and Boltzmann transport (12 atoms, 18 bands, 6,731 irreducible k-points): 2.6 min on 32 vCPUs (AMD EPYC).", "Together these used 11 vCPU-hours."]}}